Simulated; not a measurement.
{"step": "Si2Cl6* → SiCl2SiCl3* + Cl*", "covered_by": "Cl*, 8 in the cell, or 6.5 a nm²", "face": "tetragonal MoSi₂(112)", "about": "Part of a network of reactions for the thermal atomic layer deposition of MoSi2 on itself. The slab was cut from the crystal at rev-vdW-DF2's lattice (a = 3.215, c = 7.867 Å), and is 8.3 Å thick, with its lowest 57% of atoms held and Si outermost. In rev-vdW-DF2 it had the lowest surface energy of 19 endings of 9 low-index faces that aren't polar, each in its smallest cell, at chemical potentials midway between those of the film's equilibria with its two neighbouring solids. In rev-vdW-DF2's tests of this slab with Cl, CO and an adatom, a finer k-mesh than the energies' moved an energy of adsorption by up to 0.02 eV (1.8%), a wider cell (where the site was the same) by 0.03 eV (2.3%), and more held layers by 0.09 eV (7.4%), where the percentages are of those energies' mean size. Its outer atoms shift off their symmetric places, in patterns that lie within 0.02 eV a cell of one another. The film is taken to be this form of the crystal, though it may grow in another, or be amorphous.", "method": "Plane-wave PAW DFT in our DFT code. rev-vdW-DF2 made the structures and vibrations, from starts that learned potentials proposed, and r²SCAN+rVV10, optB88-vdW and RPBE are single points on those structures. optB88-vdW is close kin to rev-vdW-DF2, so their agreement shows little. RPBE has no dispersion, so it binds large fragments too weakly, to the slab and to each other. A star marks what is adsorbed. Energies are electronic, with no zero-point energy unless they say so. PET-MAD ran with D3 dispersion. The slab is Mo24Si60, with its lowest 48 atoms held, in a cell of 1.24 nm² by 30 Å, with a dipole correction. Its k-mesh is 2×2 shifted for structures and 3×3 for energies, which are extrapolated from a Gaussian smearing of 0.2 eV. Each energy had a search for lower electronic states. rev-vdW-DF2's also tested for a magnet, and the other methods have spin only where it found one. In a bond or a structure the slab's atoms are marked (s) and the layer's (l), and z is from the slab's highest atom under the layer alone. Atoms count as bonded within 1.22 times the sum of their covalent radii plus 0.1 Å, and hollows of different stacking aren't told apart. Wavenumbers are with the slab held still, so by the reduced mass the stretch of a bond to one of its atoms is too low, by up to about half where that atom is much the lighter. The layer is held still too, so the stretch of a heavy atom's bond to one of its light atoms can be several times too low. The layer's copies are spectators, and whatever the equation names is added to them. Every structure has that same count, which stay whole on the slab but are arranged anew, and its energy is taken against the layer alone, as its own search arranged it, which needn't be the lowest way. What is added can squeeze the spectators into the rest of a small cell, which can cost more than on a wide face at this coverage. Only a metal atom that is added, bare or in a complex, may bond to spectators, and not if one of its ligands is their like. Any other bond to one counts as another species, and so as another step. Whether such a layer would form, or last at a process's temperature, isn't tested here. Each reactant and product is at its lowest found, in a cell of its own with the whole layer. But Si2Cl6* was sought by landing the free molecule, so a lower form may lie behind a barrier. A path may pass through such a form, and the values still count from the given one.", "the_layer_alone_in_rev-vdW-DF2": {"copies_by_their_bonds": {"Cl to 1 Si": 6, "Cl to 1 Mo and 1 Si": 2}, "it_rebuilds_the_face": "It moves atoms of the slab by up to about 1.4 Å."}, "search": "The learned potential PET-MAD began 18 scans and 40 guesses with the bonds half made, tried tops in 112 further arrangements of the spectators, and refined the lowest. DFT tried 1 of its lowest paths, and a lower one may exist. Moves between sites, of the spectators too, are taken to be faster than the step.", "known_errors": ["Against 15 barriers of small molecules on Ru, Rh, Ir and NiAl, derived from measurements (three are those of functionals that match molecular beams, one of them RPBE), the mean absolute error was 0.41 eV (46% of the mean size) in rev-vdW-DF2, 0.50 (55%) in r²SCAN+rVV10, 0.35 (39%) in optB88-vdW and 0.16 (18%) in RPBE. On average rev-vdW-DF2 put the 7 from the gas 0.56 eV (77%) too low, the 5 splittings on the surface 0.29 eV (31%) too low and the 3 recombinations 0.28 eV (22%) too high. In rev-vdW-DF2, 29 differences between them of over 0.2 eV (0.87 on average) were 58% off, and 86% had the right sign. So rev-vdW-DF2 missed our pass mark (0.2 eV and 25%, with differences under 50% off and 85% right in sign). RPBE met it. Trends between faces are barely tested. No measured case had a halogen, a precursor or a large ligand, or was on Mo or a silicide.", "That check is of clean faces. Among spectators only two values were checked, water's binding among O on Ru and CO's barrier to burning among O on Rh (with 0.44 of a layer, against the measured 0.5), and the mean absolute error was 0.18 eV (20% of the mean size) in rev-vdW-DF2, 0.33 (37%) in r²SCAN+rVV10, 0.18 (21%) in optB88-vdW and 0.27 (30%) in RPBE. These are too few for a pass.", "A lower arrangement may exist. A fragment that is no step's reactant has seldom had such a start.", "Of 161 random states and tops on covered faces, a search twice as long from another seed found one lower by over 0.1 eV for 29 (18%), by 1.12 eV at most, and only a higher one for 25. It found one for 1 of the 2 that had none.", "In 14 random cases with no spin in the narrower cells, VASP's r²SCAN+rVV10 gave the saddles' heights over their two ends within 0.008 eV of this program's on average (1.0% of their mean size), and 0.04 eV at worst."], "outcome": "The top is a saddle that was converged on DFT's forces, with a negative curvature along its mode. DFT relaxations from its two sides gave the structures before and after it. Those could stop at 0.05 eV/Å, so either may be a shelf and no true minimum.", "top_above_the_reactants_eV": {"covered": {"rev-vdW-DF2": 1.81, "r²SCAN+rVV10": 1.74, "optB88-vdW": 1.84, "RPBE": 2.44, "range": "0.70 eV, 36% of their mean size (0.10 eV without RPBE)"}, "clean": {"rev-vdW-DF2": 0.31, "r²SCAN+rVV10": 0.45, "optB88-vdW": 0.3, "RPBE": 0.79}}, "top_above_the_free_molecule_eV": {"covered": {"rev-vdW-DF2": 1.3, "r²SCAN+rVV10": 1.21, "optB88-vdW": 1.12, "RPBE": 2.8, "range": "1.68 eV, 105% of their mean size (0.18 eV without RPBE)", "signs": "agree"}, "clean": {"rev-vdW-DF2": -0.27, "r²SCAN+rVV10": -0.15, "optB88-vdW": -0.43, "RPBE": 1.16}}, "rates": {"about": "By transition-state theory, at kT/h over the highest in free energy of the top and the two sides, with no tunnelling, diffusion or count of equivalent paths. Where two fragments meet, a constant is per site, and is to be multiplied by both coverages. The adsorbate's atoms vibrate harmonically on a rigid slab, with imaginary modes and those under 50 cm⁻¹ raised to that, which understates the entropy of what is loosely bound. They leave out the layer's own vibrations and the entropy of its arrangements. The products apart have no energy here, so no rise to them is counted.", "°C": [200, 300, 400], "forward": {"rev-vdW-DF2_zero_point_change_to_the_top_eV": -0.03, "rev-vdW-DF2_prefactor_over_the_top_at_300_°C_per_s": "6.3e+12", "log10_rate_constant_per_s": {"rev-vdW-DF2": [-6.1, -2.8, -0.4], "r²SCAN+rVV10": [-5.4, -2.2, 0.1], "optB88-vdW": [-6.5, -3.1, -0.7], "RPBE": [-12.9, -8.4, -5.2], "range": [7.5, 6.2, 5.3], "range_without_RPBE": [1.1, 0.9, 0.8]}}, "from_the_gas": {"about": "Of an ideal gas that is trapped at every collision, and then either leaves or takes this step, on 15 sites a nm². It assumes a free way to where the path begins, which may be a ready hole in the layer, so the real chance may be orders of magnitude lower.", "collisions_per_site_and_s_at_10_Pa": [4900.0, 4500.0, 4100.0], "log10_chance_per_collision_if_the_way_in_is_free": {"rev-vdW-DF2": [-18.3, -15.7, -13.8], "r²SCAN+rVV10": [-17.3, -14.9, -13.1], "optB88-vdW": [-16.3, -14.0, -12.4], "RPBE": [-34.3, -28.9, -25.1], "range": [18.0, 14.9, 12.7], "range_without_RPBE": [2.0, 1.7, 1.4]}}}, "in_rev-vdW-DF2": {"apart": {"Si2Cl6*": "it lies clear of the slab"}, "along_the_path": {"before": {"eV_against_the_top_on_the_structures_mesh": -1.35, "parting_Si2–Cl4_Å": 2.08, "bonded": "no bond to the slab"}, "top": {"eV_against_the_top_on_the_structures_mesh": 0.0, "parting_Si2–Cl4_Å": 3.35, "bonded": "Cl to 1 Mo and 1 Si"}, "after": {"eV_against_the_top_on_the_structures_mesh": -0.01, "parting_Si2–Cl4_Å": 3.39, "bonded": "Cl to 1 Mo and 1 Si"}}, "at_the_top": {"bonds_to_the_slab_Å": {"Cl4–Si(s)": [2.12], "Cl4–Mo(s)": [2.89]}, "own_bonds_Å": {"Cl1–Si2": 2.07, "Si2–Cl3": 2.06, "Si2–Si5": 2.38, "Si5–Cl6": 2.05, "Si5–Cl7": 2.05, "Si5–Cl8": 2.05}, "bader_charge_e": -0.65, "bader_charges_e": {"Cl1": -0.7, "Si2": 1.46, "Cl3": -0.7, "Cl4": -0.68, "Si5": 2.11, "Cl6": -0.71, "Cl7": -0.72, "Cl8": -0.71}, "work_function_eV": {"the_layer_alone": 5.66, "with_it": 5.49}, "moment_of_the_cell_μB": 0.96, "wavenumbers_cm-1": "2 3 20 21 30 36 38 55 68 72 92 117 125 164 180 187 217 301 327 447 534 542 563 569", "to_the_nearest_spectators_Å": ["Cl4–Cl(l) 3.28", "Si2–Cl(l) 3.61", "Cl7–Cl(l) 3.64"], "structure_Å": "Cl1 0.00 0.00 3.30; Si2 1.88 -0.82 2.95; Cl3 1.89 -2.81 3.49; Cl4 2.92 1.48 0.74; Si5 3.36 0.38 4.37; Cl6 2.94 2.38 4.22; Cl7 5.30 0.05 3.80; Cl8 3.13 -0.22 6.32; Mo(s) 3.69 2.17 -1.96; Si(s) 2.44 0.23 -0.91; Cl(l) 5.23 3.69 1.46; Cl(l) -0.34 -1.84 0.29; Cl(l) 6.37 0.16 0.32"}}, "notes": ["On the clean face, the saddle's mode hardly changes the reacting Cl–Si distance, so it's mainly another motion, such as a turn, a slide or an approach to the slab.", "The two faces' tops are bound in unlike ways, so their difference includes a change of path.", "In RPBE the reactant lies above the free molecule at this structure, so barriers and rates from that state mean little there."], "doubts": ["Some of these results are doubtful; see the notes after them."], "notes_on_the_results": {"doubts": ["Si2Cl6*, with the layer, moves an atom of the slab by about 1.36 Å, so it doesn't simply lie on the face as that was cut.", "On a rigid slab the saddle has no imaginary mode, so its lowest one is left out of the rates.", "The top, with the layer, moves an atom of the slab by about 1.39 Å, so it doesn't simply lie on the face as that was cut.", "Past the top one product has yet to bond to the surface. DFT didn't follow the rest of the way, so the barrier may be too low."]}, "run_times": ["a search for a fragment's layers with the learned potential PET-MAD (102 atoms): 1,778 s on 16 vCPUs (AMD EPYC).", "anneals by molecular dynamics, and relaxations with a learned potential, and not DFT (92 atoms): 120 s on one shared H100.", "relaxations with a learned potential, and not DFT (92 atoms): 1 s on one shared H100.", "rev-vdW-DF2 relaxation of a slab in our DFT code, 5 runs (92 atoms): 47 to 138 s each on 16 vCPUs (AMD EPYC, Intel Xeon).", "rev-vdW-DF2 single point on a slab in our DFT code, with a search for lower electronic states, 5 runs (92 to 100 atoms): 53 to 844 s each on 16 vCPUs (AMD EPYC, Intel Xeon).", "a search for a fragment's poses with the learned potential PET-MAD (92 atoms): 610 s on 16 vCPUs (AMD EPYC).", "a search for a step's saddles with the learned potential PET-MAD, 2 runs (92 to 100 atoms): 1,423 to 2,359 s each on 16 vCPUs (AMD EPYC).", "a search for a fragment's poses among spectators with the learned potential PET-MAD (100 atoms): 816 s on 16 vCPUs (Intel Xeon).", "rev-vdW-DF2 search for a saddle and its ends in our DFT code, with the learned potential PET-MAD choosing the steps, 2 runs (100 atoms): 711 to 780 s each on 16 vCPUs (AMD EPYC).", "r²SCAN+rVV10 single point on a slab in our DFT code, with a search for lower electronic states, 3 runs (92 to 100 atoms): 280 to 1,038 s each on 16 vCPUs (AMD EPYC, Intel Xeon).", "optB88-vdW single point on a slab in our DFT code, with a search for lower electronic states, 3 runs (92 to 100 atoms): 54 to 847 s each on 16 vCPUs (AMD EPYC, Intel Xeon).", "RPBE single point on a slab in our DFT code, with a search for lower electronic states, 3 runs (92 to 100 atoms): 23 to 320 s each on 16 vCPUs (AMD EPYC, Intel Xeon).", "rev-vdW-DF2 force constants of an adsorbate by finite differences in our DFT code, 4 runs (100 atoms): 490 to 872 s each on 16 vCPUs (AMD EPYC, Intel Xeon)."]}